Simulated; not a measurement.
{"formula": "KLaGeS4", "space_group": "P2_1", "property": "Raman spectrum", "method": {"name": "harmonic modes at Γ, from force constants by displacements in r²SCAN+rVV10, and Born charges and Raman tensors by perturbation theory in r²SCAN, with Placzek's formula for a powder's areas at 532 nm and 300 K, off resonance", "program": "The DFT code, with our own scripts for the modes, their symmetries and their areas", "known_error": "In our tests on 40 insulators, half of 110 measured Raman lines were met within 1.4%, and nine in ten within 7%; the line of largest area was the one that is measured strongest in 8 of 10 crystals (whose spectra we took from memory), and no efficiency was set against a measured one."}, "notes": ["Strongest means of largest area. Widths aren't calculated, and a narrow line may stand taller.", "Only a few kinds of bond are examined in naming a mode's motion, so it may also stretch others.", "Stability away from Γ wasn't calculated.", "The remaining notes are on the crystal's structure and ground state.", "The gap in r²SCAN+rVV10 is typically 20 to 30% too narrow, by our tests."], "caution": "Some of these results are doubtful; see the notes after them.", "values": {"lines_allowed_by_symmetry": 39, "strongest_line_cm-1": 371, "strongest_line_percent_of_area": 27, "strongest_line_efficiency_1e-9_per_cm_per_sr": 540, "total_efficiency_1e-9_per_cm_per_sr": 2000, "lines": [{"frequency_cm-1": 70, "symmetry": "A", "area_percent_of_strongest": 2, "kinetic_energy_and_motion": "K 43%, La 32%, S 18%"}, {"frequency_cm-1": 72, "symmetry": "A", "area_percent_of_strongest": 3, "kinetic_energy_and_motion": "S 38%, K 31%, La 17%"}, {"frequency_cm-1": 73, "symmetry": "B", "area_percent_of_strongest": "<1", "kinetic_energy_and_motion": "K 62%, S 22%"}, {"frequency_cm-1": 74, "symmetry": "A", "area_percent_of_strongest": 1, "kinetic_energy_and_motion": "La 41%, K 36%, S 18%"}, {"frequency_cm-1": 79, "symmetry": "B", "area_percent_of_strongest": 4, "kinetic_energy_and_motion": "La 37%, S 26%, Ge 20%"}, {"frequency_cm-1": 82, "symmetry": "B", "area_percent_of_strongest": 2, "kinetic_energy_and_motion": "K 67%, La 27%"}, {"frequency_cm-1": 82, "symmetry": "A", "area_percent_of_strongest": 3, "kinetic_energy_and_motion": "La 35%, S 30%, Ge 19%"}, {"frequency_cm-1": 88, "symmetry": "A", "area_percent_of_strongest": 5, "kinetic_energy_and_motion": "La 41%, K 32%, S 18%"}, {"frequency_cm-1": 104, "symmetry": "B", "area_percent_of_strongest": 1, "kinetic_energy_and_motion": "K 36%, La 35%, S 25%"}, {"frequency_cm-1": 105, "symmetry": "A", "area_percent_of_strongest": 8, "kinetic_energy_and_motion": "K 45%, Ge 31%, S 21%"}, {"frequency_cm-1": 110, "symmetry": "A", "area_percent_of_strongest": 6, "kinetic_energy_and_motion": "S 88%; turns GeS₄ groups"}, {"frequency_cm-1": 115, "symmetry": "B", "area_percent_of_strongest": 18, "kinetic_energy_and_motion": "S 77%, Ge 21%; turns GeS₄ groups"}, {"frequency_cm-1": 126, "symmetry": "B", "area_percent_of_strongest": 1, "kinetic_energy_and_motion": "Ge 41%, La 39%, S 17%"}, {"frequency_cm-1": 127, "symmetry": "A", "area_percent_of_strongest": 7, "kinetic_energy_and_motion": "K 69%"}, {"frequency_cm-1": 132, "symmetry": "B", "area_percent_of_strongest": "<1", "kinetic_energy_and_motion": "K 85%"}, {"frequency_cm-1": 140, "symmetry": "B", "area_percent_of_strongest": "<1", "kinetic_energy_and_motion": "La 45%, S 33%, Ge 21%"}, {"frequency_cm-1": 143, "symmetry": "A", "area_percent_of_strongest": 2, "kinetic_energy_and_motion": "S 58%, Ge 26%"}, {"frequency_cm-1": 146, "symmetry": "A", "area_percent_of_strongest": 10, "kinetic_energy_and_motion": "La 44%, S 33%, Ge 19%"}, {"frequency_cm-1": 151, "symmetry": "B", "area_percent_of_strongest": "<1", "kinetic_energy_and_motion": "S 89%; turns GeS₄ groups"}, {"frequency_cm-1": 170, "symmetry": "A", "area_percent_of_strongest": 2, "kinetic_energy_and_motion": "S 88%; turns GeS₄ groups"}, {"frequency_cm-1": 176, "symmetry": "B", "area_percent_of_strongest": 2, "kinetic_energy_and_motion": "S 97%; turns GeS₄ groups"}, {"frequency_cm-1": 187, "symmetry": "A", "area_percent_of_strongest": 3, "kinetic_energy_and_motion": "S 91%; stretches La–S"}, {"frequency_cm-1": 191, "symmetry": "A", "area_percent_of_strongest": 3, "kinetic_energy_and_motion": "S 86%; bends GeS₄ groups"}, {"frequency_cm-1": 199, "symmetry": "B", "area_percent_of_strongest": 10, "kinetic_energy_and_motion": "S 91%; bends GeS₄ groups"}, {"frequency_cm-1": 205, "symmetry": "B", "area_percent_of_strongest": 10, "kinetic_energy_and_motion": "S 89%; bends GeS₄ groups"}, {"frequency_cm-1": 223, "symmetry": "A", "area_percent_of_strongest": 17, "kinetic_energy_and_motion": "S 93%; bends GeS₄ groups"}, {"frequency_cm-1": 227, "symmetry": "B", "area_percent_of_strongest": 3, "kinetic_energy_and_motion": "S 79%, Ge 19%; bends GeS₄ groups"}, {"frequency_cm-1": 241, "symmetry": "A", "area_percent_of_strongest": 45, "kinetic_energy_and_motion": "S 85%; bends GeS₄ groups"}, {"frequency_cm-1": 243, "symmetry": "B", "area_percent_of_strongest": 3, "kinetic_energy_and_motion": "S 87%; bends GeS₄ groups"}, {"frequency_cm-1": 258, "symmetry": "A", "area_percent_of_strongest": 17, "kinetic_energy_and_motion": "S 90%; bends GeS₄ groups"}, {"frequency_cm-1": 268, "symmetry": "B", "area_percent_of_strongest": "<1", "kinetic_energy_and_motion": "S 88%; bends GeS₄ groups"}, {"frequency_cm-1": 371, "symmetry": "A", "area_percent_of_strongest": 100, "kinetic_energy_and_motion": "S 91%; stretches Ge–S"}, {"frequency_cm-1": 376, "symmetry": "B", "area_percent_of_strongest": 1, "kinetic_energy_and_motion": "S 94%; stretches Ge–S"}, {"frequency_cm-1": 383, "symmetry": "A", "area_percent_of_strongest": 8, "kinetic_energy_and_motion": "S 68%, Ge 31%; stretches Ge–S antisymmetrically"}, {"frequency_cm-1": 385, "symmetry": "B", "area_percent_of_strongest": 2, "kinetic_energy_and_motion": "S 70%, Ge 30%; stretches Ge–S antisymmetrically"}, {"frequency_cm-1": 394, "symmetry": "A", "area_percent_of_strongest": 52, "kinetic_energy_and_motion": "S 75%, Ge 25%; stretches Ge–S antisymmetrically"}, {"frequency_cm-1": 399, "symmetry": "B", "area_percent_of_strongest": 3, "kinetic_energy_and_motion": "S 69%, Ge 30%; stretches Ge–S antisymmetrically"}, {"frequency_cm-1": 419, "symmetry": "B", "area_percent_of_strongest": "<1", "kinetic_energy_and_motion": "S 65%, Ge 35%; stretches Ge–S antisymmetrically"}, {"frequency_cm-1": 420, "symmetry": "A", "area_percent_of_strongest": 20, "kinetic_energy_and_motion": "S 64%, Ge 35%; stretches Ge–S antisymmetrically"}], "optical_modes_by_where_symmetry_allows_them": {"Raman and infrared": "20A + 19B"}, "mean_electronic_permittivity": 4.54}, "structure": {"cell": {"a": 6.664, "b": 6.704, "c": 8.609, "beta": 107.6}, "sites": [["K", "2a", 0.2311, 0, 0.4347], ["La", "2a", 0.2674, 0.0132, 0.9451], ["Ge", "2a", 0.2837, 0.4869, 0.1884], ["S", "2a", 0.0865, 0.4844, 0.3496], ["S", "2a", 0.0912, 0.4485, 0.9292], ["S", "2a", 0.481, 0.7438, 0.7661], ["S", "2a", 0.4853, 0.7549, 0.2217]], "relaxed_in": "r²SCAN+rVV10", "starting_structure": "a calculated one from the Materials Project"}, "ground_state": {"method": "r²SCAN+rVV10", "program": "dft", "energy_above_hull_meV_per_atom": 0, "magnetic_order": "none"}, "notes_on_the_results": {"notes": ["In the vibration at 371 cm⁻¹, with the largest move of an atom taken as 0.1 Å, the first-order changes of length include +0.02 to +0.12 Å for Ge–S (2.18 to 2.23 Å long, and changing most at 2.23), −0.02 to +0.02 Å for La–S (2.90 to 3.13 Å long, and changing most at 2.95) and −0.10 to +0.02 Å for K–S (3.21 to 3.60 Å long, and changing most at 3.24).", "For the three strongest lines, the sites with at least 15% of the kinetic energy are: S2 (63%) in the A line at 371 cm⁻¹; S4 (33%), Ge (25%) and S1 (16%) in the A line at 394 cm⁻¹; S4 (39%), S3 (29%) and S1 (15%) in the A line at 241 cm⁻¹. An element's sites are numbered in the structure's order.", "With a least direct gap of only 2.85 eV in r²SCAN+rVV10, the Raman strengths are rough, and in our test a gap of 1.2 eV gave ZnO the wrong strongest line. They grow fast as a gap narrows, so any error in the gap shows in them, and a laser of 2.33 eV that is near the real gap, or above it, gives other strengths, by resonance.", "Polar modes are given at their transverse frequencies, with only the Raman area that is scattered within about 15 cm⁻¹ of those. Their longitudinal and oblique waves scatter at other frequencies, up to 441 cm⁻¹, and are left out of the lines, the total and the shares."]}, "run_times": {"this_property": ["r²SCAN+rVV10 finite-difference Γ-point phonons with their ground state (14 atoms, 48 k-points): 2.7 min on 16 vCPUs (AMD EPYC).", "r²SCAN DFPT permittivity and Born charges with their ground state (14 atoms, 48 k-points, further k-points of its own for the field's response): 25 s on 16 vCPUs (AMD EPYC).", "r²SCAN DFPT Raman tensors and χ⁽²⁾ with their ground state (14 atoms, 48 k-points, further k-points of its own for the field's response): 3.7 min on 16 vCPUs (AMD EPYC).", "Together these used 1.8 vCPU-hours."]}}